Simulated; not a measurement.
{"formula": "RbVP2O7", "space_group": "P2_1/c", "property": "band gap and magnetic moments under pressure", "method": {"name": "r²SCAN+U (U = 1 eV on V), from cells of slightly less and more volume with the shape and atoms relaxed, at 0 K", "program": "dft", "known_error": "In our tests of r²SCAN on nine mostly stiff crystals without moments, the gap's dE/d ln V was on average 1.0 eV from the measured one and its dE/dP 7 meV per GPa, though a soft crystal's error per GPa can be many times that, and those tests say nothing of a magnet's slopes."}, "notes": ["The remaining notes are on the crystal's structure and ground state.", "In our tests on oxides, the gap in r²SCAN with a U missed measured ones by 0.5 eV on average, and was about as often too wide as too narrow.", "r²SCAN+U can choose the wrong magnetic order, or give one to a crystal that really has none."], "caution": "Some of these results are doubtful; see the notes after them.", "values": {"gap_slope_with_pressure_meV_per_GPa": 2.4, "gap_slope_with_log_volume_eV": -0.14, "least_direct_gap_slope_with_log_volume_eV": -0.13, "log_moment_slope_with_log_volume": 0.04, "hydrostatic_bulk_modulus_GPa": 59.8}, "structure": {"cell": {"a": 7.523, "b": 10.074, "c": 8.27, "beta": 105.79}, "sites": [["Rb", "4e", 0.1839, 0.1846, 0.0494], ["V", "4e", 0.2376, 0.6002, 0.2606], ["P", "4e", 0.1355, 0.5966, 0.8322], ["P", "4e", 0.438, 0.6338, 0.6885], ["O", "4e", 0.0004, 0.5, 0.2751], ["O", "4e", 0.0906, 0.7376, 0.764], ["O", "4e", 0.1484, 0.5889, 0.0164], ["O", "4e", 0.3219, 0.6036, 0.5119], ["O", "4e", 0.3356, 0.5577, 0.811], ["O", "4e", 0.3691, 0.0743, 0.7704], ["O", "4e", 0.4503, 0.7206, 0.237]], "relaxed_in": "r²SCAN+U (U = 1 eV on V)", "starting_structure": "a measured one from the Crystallography Open Database"}, "ground_state": {"method": "r²SCAN+U", "program": "dft", "energy_above_hull_meV_per_atom": 0, "band_gap_eV": 1.5, "magnetic_order": "ferromagnetic", "kind_of_order_is_decided_in_this_method": false}, "notes_on_the_results": {"notes": ["With 2% less and more volume (steps of 0.02 in ln V), and the shape and atoms relaxed, in the same magnetic order, the pressure changes by +1.24 and −1.15 GPa, which is a bulk modulus of 59.8 GPa. Each 1% of volume changes a by 0.45%, b by 0.31% and c by 0.28%, and the angles too.", "The r²SCAN+U gap changes by +2 meV when squeezed and by −4 meV when stretched, so dE/d ln V is −0.14 eV and dE/dP is 2.4 meV per GPa.", "The gap stays direct, so the least direct gap has nearly the same slope.", "The integral of the spin density's size, which is 0.19 μB per atom, changes by −0.07% when squeezed and by +0.08% when stretched, so d ln m/d ln V is 0.04. The net moment doesn't change.", "A slope of under 1 eV in the volume is within the method's error, so even its sign is unsure.", "The remaining notes are on the crystal's structure and ground state.", "The magnetic order is undecided, since the lowest states are too close to rank with confidence.", "The gap depends on the order: in r²SCAN+U and on the same k-points, another state, with opposed spins and no net moment, has a gap that is 0.06 eV wider."]}, "run_times": {"this_property": ["r²SCAN+U relaxation in a fixed cell, 7 runs (44 atoms, 72 k-points, spin-polarised): from 2.5 min (2 steps) to 9.0 min (7 steps) on 16 vCPUs (Intel Xeon), summing to 43 min.", "r²SCAN+U single point with band energies, 3 runs (44 atoms, 72 k-points, spin-polarised): from 37 s (bands at 40 k-points) to 2.5 min (bands at 41 k-points) on 16 vCPUs, summing to 4.1 min.", "Together these used 12 vCPU-hours."]}}